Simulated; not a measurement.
{"formula": "Sr2Pt4AgZn3", "space_group": "P-4m2", "property": "optical response and colour of a metal", "method": {"name": "r²SCAN", "program": "dft", "known_error": "In our tests on 21 metals, its reflectance near 633 nm missed the measured one by 4 percentage points in the median, but by 19 to 28 in copper, TiN and AuAl₂, and in an earlier test by 38 in VN."}, "notes": ["The spectrum is that of independent particles, without local fields or spin–orbit coupling. The free electrons' damping isn't calculated, but taken as 0.1 eV. The transitions between bands are smeared by 0.1 eV, and their lifetimes, which would smooth peaks and dips, are left out.", "A reflectance is a flat surface's at normal incidence, and the colour is that of its mirror reflection in daylight. They and ε are means over polarisations. The film is free-standing and has that mean ε, and the sunlight is AM1.5G. The sphere is far smaller than the wavelength, and a value for a range is a mean over photon energy.", "The lowest plasmon is taken as the first energy at which ε₁ rises through zero with an ε₂ under 2, or under 5 if that zero is sharp."], "structure": {"cell": {"a": 4.232, "c": 11.04}, "sites": [["Sr", "2g", 0, 0.5, 0.2443], ["Pt", "1a", 0, 0, 0], ["Pt", "1b", 0.5, 0.5, 0], ["Pt", "2g", 0, 0.5, 0.6495], ["Ag", "1c", 0.5, 0.5, 0.5], ["Zn", "1d", 0, 0, 0.5], ["Zn", "2g", 0, 0.5, 0.8742]], "relaxed_in": "r²SCAN", "starting_structure": "a calculated one from the Alexandria database"}, "values": {"unscreened_plasma_energy_of_free_electrons_eV": 3.73, "least_unscreened_plasma_energy_over_polarisations_eV": 3.39, "polarisation_of_plasmon_and_onset": "across c", "lowest_plasmon_eV": null, "interband_onset_eV": null, "reflectance_percent": {"450 nm": 52, "550 nm": 56, "633 nm": 57, "650 nm": 59}, "permittivity_at_633_nm": {"ε1": -4.0, "ε2": 16}, "interband_ε2": {"0.5 eV": 40, "0.75 eV": 32, "1 eV": 46, "1.25 eV": 39, "1.5 eV": 25, "2 eV": 15, "3 eV": 11, "5 eV": 4.8}, "plasmonic_quality_−ε1/ε2_at_633_nm": 0.25, "colour_CIELAB": {"L*": 79, "a*": 0, "b*": 4, "C*": 4}, "sunlight_absorbed_by_an_opaque_piece_percent": 40, "daylight_through_a_10_nm_film_percent": 28, "width_of_hyperbolic_range_eV": 0.0, "absorption_of_a_small_sphere_in_water_um2_per_um3": {"400 to 700 nm": 20, "700 to 1350 nm": 4.8}, "mean_interband_ε2_from_800_to_2500_nm": 37}, "ground_state": {"method": "r²SCAN", "program": "dft", "energy_above_hull_meV_per_atom": 74, "magnetic_order": "none"}, "notes_on_the_results": {"notes": ["The free electrons' plasma energy is 3.73 eV (3.9 across c and 3.4 along c). The plasmon is given for light polarised across c, where the crystal conducts best. That polarisation's ε₁ first rises through zero at 0.77 eV, but with an ε₂ of 33 that is too damped to count as a plasmon. That polarisation has no plasmon up to 24 eV.", "Up to 8 eV, the mean ε₂ of the transitions between bands has a local peak of 46 at 1.0 eV. For light polarised across c, the ε₂ of the transitions between bands is already over 1 at 0.3 eV, the lowest energy that is looked at, so no onset is given.", "At 633 nm, by axis, ε is −0.69 + 18i across c and −11 + 12i along c. Depending on the polarisation, it reflects 52% across c and 68% along c, a contrast of 15 points by the unrounded values.", "The absorption of a small sphere of it in water has no strong, clear peak between 0.5 and 5 eV, but rises to 102 μm² per μm³ by 5 eV. The sphere's plasmon needs ε₁ near −3.5 and a small ε₂.", "From 0.49 eV to 0.76 eV, ε₁ is negative for one polarisation and positive for another, and that is the widest of several such stretches. But to count as hyperbolic it has to be larger in size than ε₂ in both, and no such range is 0.05 eV wide. Within that stretch it comes nearest at 0.65 eV, where ε is −14 + 39i across c and 14 + 39i along c."]}, "run_times": {"this_property": ["r²SCAN single point with independent-particle optics (10 atoms, 300 k-points, 75-point k-mesh for the optics, 163 bands, k·p interpolation between the k-points): 2.6 min on 4 vCPUs (Intel Xeon)."]}}